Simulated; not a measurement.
{"formula": "TmCrTeO6", "space_group": "P-31c", "property": "band gap and magnetic moments under pressure", "method": {"name": "r²SCAN+U (U = 1 eV on Cr), from cells of slightly less and more volume with the shape and atoms relaxed, at 0 K", "program": "our DFT code", "known_error": "In our tests of r²SCAN on nine mostly stiff crystals without moments, the gap's dE/d ln V was on average 1.0 eV from the measured one and its dE/dP 7 meV per GPa, though a soft crystal's error per GPa can be many times that, and those tests say nothing of a magnet's slopes; none of those tests used our PAW files with 4f in the core."}, "notes": ["With 4f held in the core, the band edges are those of the other electrons, and the real crystal may have a 4f level between them.", "The slopes leave out spin–orbit coupling, which can change them.", "The remaining notes are on the crystal's structure and ground state.", "Tm is calculated as trivalent, with its 4f electrons held in the core, so their moment and levels are left out. Its PAW file is pslibrary's, regenerated with an added f projector that was set by agreement with VASP.", "Tm's empty 4f level may really lie below the conduction band, and narrow the gap.", "In our tests on oxides, the gap in r²SCAN with a U missed measured ones by 0.5 eV on average, and was about as often too wide as too narrow.", "The ground state's values with spin–orbit coupling are our DFT code's without it, plus the changes that VASP finds in r²SCAN+U, since our DFT code can't add it with our PAW files that hold 4f electrons in the core.", "r²SCAN+U can choose the wrong magnetic order, or give one to a crystal that really has none."], "caution": "Some of these results are doubtful; see the notes after them.", "structure": {"cell": {"a": 5.102, "c": 9.535}, "sites": [["Tm", "2b", 0, 0, 0], ["Cr", "2c", "1/3", "2/3", 0.25], ["Te", "2d", "2/3", "1/3", 0.25], ["O", "12i", 0.009, 0.3621, 0.6384]], "relaxed_in": "r²SCAN+U (U = 1 eV on Cr)", "starting_structure": "a calculated one from the Materials Project"}, "values": {"gap_slope_with_pressure_meV_per_GPa": 21.5, "gap_slope_with_log_volume_eV": -3.57, "least_direct_gap_slope_with_log_volume_eV": null, "log_moment_slope_with_log_volume": 0.12, "hydrostatic_bulk_modulus_GPa": 166}, "ground_state": {"method": "r²SCAN+U", "program": "our DFT code", "energy_above_hull_meV_per_atom": 0, "band_gap_eV": 3.18, "band_gap_with_spin_orbit_eV": 3.18, "magnetic_order_without_4f_moments": "antiferromagnetic"}, "notes_on_the_results": {"notes": ["With 2% less and more volume (steps of 0.02 in ln V), and the shape and atoms relaxed, in the same magnetic order, the pressure changes by +3.47 and −3.18 GPa, which is a bulk modulus of 166 GPa. Each 1% of volume changes a by 0.23% and c by 0.54%.", "The r²SCAN+U gap changes by +71 meV when squeezed and by −71 meV when stretched, so dE/d ln V is −3.57 eV and dE/dP is 21.5 meV per GPa.", "The least direct gap changes by +45 meV when squeezed and by −76 meV when stretched. Those make no single slope. The squeezed side alone gives a dE/d ln V of −2.26 eV and the stretched side −3.80, and neither counts as a result.", "The integral of the spin density's size, which is 0.35 μB per atom, changes by −0.24% when squeezed and by +0.25% when stretched, so d ln m/d ln V is 0.12.", "The remaining notes are on the crystal's structure and ground state.", "Learned potentials relaxed some other structures of this formula and put them higher, and DFT didn't calculate them, so one may still be lower."]}, "run_times": {"this_property": ["Our DFT code, r²SCAN+U relaxation in a fixed cell, 7 runs (36 atoms, 90 k-points, spin-polarised): from 52 s (2 steps) to 1.7 min (4 steps) on 16 vCPUs (AMD EPYC), summing to 9.7 min.", "Our DFT code, r²SCAN+U single point with band energies, 3 runs (36 atoms, 90 k-points, bands at 63 k-points, spin-polarised): 47 to 75 s each on 16 vCPUs (AMD EPYC), summing to 3.1 min.", "Together these used 3.4 vCPU-hours."]}}